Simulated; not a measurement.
{"formula": "LaY2Co6", "space_group": "P6/mmm", "property": "magnetocrystalline anisotropy and orbital moments", "method": {"name": "r²SCAN with spin–orbit coupling, in the projected form, by second variation, summed by tetrahedra, without the spins' canting", "program": "dft", "known_error": "On 20 ferromagnetic metals in our tests, given their measured structures and orders, it had the measured easy direction for 16 and the anisotropy constant within a factor of two for 10, but another order can reverse its sign. r²SCAN has no unique form for spins that can tilt. On 60 random magnets with small cells, in the DFT code but with smearing, older PAW data and coarser k-meshes, the spin–orbit part in its multicollinear form, which we trust less, differed from the projected form's by a median of 21%, and had the other sign for 6."}, "notes": ["The anisotropy is for 0 K, and includes the dipolar energy. We haven't tested the orbital moments against measurements.", "The remaining notes are on the crystal's structure and ground state.", "r²SCAN puts the magnetic metals Cr, Fe and Co too low in energy beside many of their compounds, so one that has been made can seem unstable, most of all where that element is among its competing phases.", "r²SCAN can give a metal moments that are too large, or that the real one lacks, and can choose the wrong order."], "structure": {"cell": {"a": 6.781, "c": 4.138}, "sites": [["La", "1a", 0, 0, 0], ["Y", "2c", "1/3", "2/3", 0], ["Co", "6k", 0.336, 0, 0.5]], "relaxed_in": "r²SCAN", "starting_structure": "a calculated one from the Alexandria database"}, "values": {"anisotropy_constant_MJ_per_m3": -0.67, "anisotropy_energy_meV_per_magnetic_atom": -0.11, "easy_plane_at_right_angles_to": "c", "direction_is_clear_of_the_k_point_error": true, "orbital_moments_μB": {"spins along c": {"Co": 0.057}, "spins along a": {"Co": 0.067}}}, "ground_state": {"method": "r²SCAN", "program": "dft", "energy_above_hull_meV_per_atom": 65, "magnetic_order": "antiferromagnetic"}, "notes_on_the_results": {"notes": ["In the calculated order, spins are parallel out to 3.95 Å, and opposed in all of the Co–Co pairs at 4.14 Å and in none at 4.50 Å. The real crystal's pattern can be another.", "Spin–orbit coupling is added to the collinear state by second variation. In r²SCAN the spin moments within atomic spheres are Co ±1.67 μB.", "The spins lie in the plane at right angles to c. Along c they cost 0.115 meV per magnetic atom more, so K = −0.67 MJ/m³, to within about 0.02 from the k-points and how they are summed.", "In meV per magnetic atom, the energy along a less that along c is made of −0.064 from spin–orbit coupling in second variation with smearing, −0.002 from removing the smearing and −0.049 from the dipolar fields between the atoms (without a sample's shape). Half the change in each element's spin–orbit energy is La −0.030, Y −0.005, Co −0.028. That splits what two elements cause together equally between them, and would add up to the first part if second order were exact.", "Orbital moments are means over a site's atoms, projected on orthogonalised (Löwdin) atomic orbitals, in second variation, and positive where parallel to the atom's spin.", "The dipolar part is summed over the spin density of the run without spin–orbit coupling. It leaves out each atom's field on itself, taking an atom to be all the points that lie nearest to it. With touching spheres as the atoms, it would be −0.054 meV per magnetic atom, in place of −0.049.", "In its projected form, r²SCAN sees the spin density only along the direction that is being tested, so a tilt of the spins away from that direction has no exchange field. Symmetry lets the spins cant when they lie along some of these directions. The projected form leaves out the energy of that canting, which can exceed the whole anisotropy, and reverse its sign.", "The finest k-mesh has 1,440 points. The directions' energies are summed on it by tetrahedra, which have no smearing but converge more slowly with the k-mesh. The density, the spin and orbital moments and the elements' shares have a Gaussian smearing of 0.1 eV. The PAW data and the cutoff, of 561 eV, are the defaults of the DFT code."]}, "run_times": {"this_property": ["r²SCAN single point (18 atoms, 180 k-points, spin-polarised): 25 s on 8 vCPUs (Intel Xeon).", "NumPy and SciPy, dipolar sum over the spin density: 10 s on 8 vCPUs (Intel Xeon).", "r²SCAN single point with force-theorem magnetic anisotropy, continued from the converged state (18 atoms, 180 k-points, 1,440-point k-mesh for the non-self-consistent bands, spin-polarised): 3.5 min on 8 vCPUs (Intel Xeon).", "Together these used 33 vCPU-minutes."]}}